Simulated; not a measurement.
{"formula": "Sc4InGa3", "space_group": "Pmm2", "property": "orbital make-up of the electronic states", "method": {"name": "r²SCAN, with Löwdin's projections of the states", "program": "our DFT code", "known_error": "In our tests on 61 crystals, our DFT code and VASP agreed within 0.05 eV on a centre and 1 point on a share nine times in ten, but another choice of orbitals often changes a share by 10 to 60% of itself, and typically moves a centre by 0.1 eV, or by 0.3 for an early metal's d and 0.7 for a metal's p."}, "notes": ["Our DFT code projects the states on free atoms' orbitals, made orthogonal by Löwdin's method, and our own script averages over energy, so counts and shares are approximate.", "A shell's centre is the mean energy of the middle 80% of its filled states, over all its element's atoms, and its marks are the means around their 10% and 90% points. Its count includes its share of the bonds, so a formally empty shell has one too.", "Energies are from the Fermi level, and states are counted down to −17 eV. A shell may have gaps between its marks, so its centre is a mean and needn't be a level. Weight in a distant band can pull a mark far out, and the centre too.", "Densities of states are of both spins, and are converged to about 5%, except beside narrow peaks and in dips. Those at the Fermi level are averaged over about 0.1 eV, so beside a steep edge they take in its tail.", "The rest of the states lies in shells that aren't named, such as most elements' outer s, or in no orbital, as between the atoms. Most metals' empty p shells aren't projected on, so their neighbours' counts and shares take in part of that weight.", "The d shell of Sc is wide enough to take in part of the neighbours' states, so its weight in the filled states and at the Fermi level can be too high.", "These states are calculated without spin–orbit coupling, which would split In 5p."], "caution": "The crystal's structure or ground state is in some doubt; see the notes after the results.", "values": {"filled_shells": {"Sc 3d": {"electrons_per_atom": 1.7, "centre_eV": -1.36, "lower_mark_eV": -4.9, "upper_mark_eV": -0.2}, "In 5s": {"electrons_per_atom": 1.1, "centre_eV": -5.91, "lower_mark_eV": -8.4, "upper_mark_eV": -2.7}, "In 5p": {"electrons_per_atom": 2.6, "centre_eV": -2.27, "lower_mark_eV": -6.3, "upper_mark_eV": -0.6}, "Ga 4s": {"electrons_per_atom": 1.2, "centre_eV": -6.34, "lower_mark_eV": -8.6, "upper_mark_eV": -2.9}, "Ga 4p": {"electrons_per_atom": 2.6, "centre_eV": -2.14, "lower_mark_eV": -6.0, "upper_mark_eV": -0.6}}, "states_at_the_fermi_level_per_eV_per_atom": 0.73, "mean_states_per_eV_per_atom_in_ranges_from_the_fermi_level": {"−1.5 to 0 eV": 0.78, "−0.3 to 0 eV": 0.64, "0 to 0.3 eV": 0.8, "0 to 1.5 eV": 0.67}, "shares_at_the_fermi_level_percent": {"Sc 3d": 74, "Ga 4p": 15, "In 5p": 6, "Ga 4s": 1, "the rest": 4}, "states_at_the_fermi_level_per_eV_per_atom_of_its_element": {"Sc 3d": 1.08, "In 5s": 0.016, "In 5p": 0.33, "Ga 4s": 0.012, "Ga 4p": 0.29}}, "structure": {"cell": {"a": 4.102, "b": 3.949, "c": 10.366}, "sites": [["Sc", "1a", 0, 0, 0], ["Sc", "1b", 0, 0.5, 0.2637], ["Sc", "1c", 0.5, 0, 0.4835], ["Sc", "1d", 0.5, 0.5, 0.7734], ["In", "1a", 0, 0, 0.7111], ["Ga", "1b", 0, 0.5, 0.5359], ["Ga", "1c", 0.5, 0, 0.2083], ["Ga", "1d", 0.5, 0.5, 0.051]], "relaxed_in": "r²SCAN", "starting_structure": "a calculated one from the Alexandria database"}, "ground_state": {"method": "r²SCAN", "program": "our DFT code", "energy_above_hull_meV_per_atom": 53, "magnetic_order": "ferromagnetic", "kind_of_order_is_decided_in_this_method": false}, "notes_on_the_results": {"notes": ["Within 1.5 eV of the Fermi level the density of states, per eV and atom and averaged over about 0.1 eV, is highest (0.95) at −0.75 eV. Within 1.5 eV of the Fermi level it is lowest (0.52) at the upper end of that range.", "The remaining notes are on the crystal's structure and ground state.", "The magnetic order is undecided, since the lowest states are too close to rank with confidence. DFT often gives a metal weak moments that the real one lacks, so this one's may not be real."]}, "run_times": {"this_property": ["Our DFT code, r²SCAN single point with density of states, 2 runs (8 atoms, 1,904-point k-mesh for the density of states, spin-polarised): 1.9 min (324 k-points) and 2.0 min (1,092 k-points) on 16 vCPUs."]}}